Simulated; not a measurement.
{"formula": "SrAg2GeSe4", "space_group": "I222", "property": "Seebeck coefficient against doping and temperature", "of": {"carriers": "holes"}, "method": {"name": "Boltzmann equation at a constant relaxation time, on r²SCAN's bands with spin–orbit coupling and without rVV10", "program": "The DFT code and BoltzTraP2 26.3.1", "known_error": "In our tests on 18 doped crystals with gaps under 1 eV in r²SCAN, it missed 76 measured coefficients by 24 μV/K in the median, and nine in ten by under 100."}, "notes": ["BoltzTraP2 interpolated the bands from 160 k-points that symmetry leaves distinct, and misses further points near the edges by about 1 meV.", "Each mass is that of one parabolic band with as many holes and the same conductivity or Seebeck coefficient. Those are of the holes alone, and count the undoped crystal's own among them.", "The values without an axis are for grains of all orientations side by side.", "While one sign of carrier conducts, the coefficient depends on how the relaxation time changes with energy, and not on its length. The second set of values has scattering in proportion to the density of states, which in doped crystals missed measurements by more, nearly always falling short, and sometimes had the wrong sign.", "The highest power factor is sought among the dopings of 10¹⁷ to 10²¹ per cm³ that give the coefficient the carriers' own sign, and leave the Fermi level within 0.5 eV of the gap.", "Doping only moves the Fermi level in the static crystal's bands, which is crude at 10²¹ per cm³. Phonon drag and polarons are left out, and whether the crystal can be so doped or so heated isn't calculated.", "The remaining notes are on the crystal's structure and ground state.", "r²SCAN+rVV10 puts Cu's and Ag's filled d levels too high, so such a compound's gap is typically 0.6 to 1.1 eV too narrow, and can close."], "caution": "Some of these results are doubtful; see the notes after them.", "values": {"net_doping_per_cm3": [1e+18, 1e+19, 1e+20, 1e+21], "seebeck_coefficient_microvolt_per_K": {"300 K": [367, 183, 56, null], "600 K": [100, 249, 105, null], "900 K": [13, 144, 143, null]}, "seebeck_coefficient_with_scattering_by_density_of_states_microvolt_per_K": {"300 K": [316, 138, 31, null], "600 K": [164, 205, 64, null], "900 K": [97, 160, 93, null]}, "seebeck_coefficient_by_axis_microvolt_per_K": {"a": {"300 K": [367, 183, 55, null], "600 K": [123, 251, 104, null], "900 K": [24, 152, 142, null]}, "b": {"300 K": [370, 184, 56, null], "600 K": [158, 255, 105, null], "900 K": [73, 180, 143, null]}, "c": {"300 K": [362, 180, 55, null], "600 K": [-46, 230, 105, null], "900 K": [-104, 52, 142, null]}}, "conductivity_over_relaxation_time_1e18_per_ohm_m_s": {"300 K": [0.078, 0.77, 6.9, null], "600 K": [0.24, 0.76, 6.7, null], "900 K": [0.98, 1.2, 6.5, null]}, "conductivity_over_relaxation_time_by_axis_1e18_per_ohm_m_s": {"a": {"300 K": [0.1, 1.0, 9.2, null], "600 K": [0.3, 1.0, 8.9, null], "900 K": [1.3, 1.6, 8.6, null]}, "b": {"300 K": [0.092, 0.91, 8.3, null], "600 K": [0.26, 0.9, 8.1, null], "900 K": [1.0, 1.4, 7.8, null]}, "c": {"300 K": [0.038, 0.37, 3.2, null], "600 K": [0.15, 0.37, 3.2, null], "900 K": [0.65, 0.67, 3.1, null]}}, "undoped_seebeck_coefficient_microvolt_per_K": {"300 K": 22, "600 K": -5, "900 K": -6}, "undoped_seebeck_coefficient_with_scattering_by_density_of_states_microvolt_per_K": {"300 K": 154, "600 K": 95, "900 K": 86}, "undoped_seebeck_coefficient_by_axis_microvolt_per_K": {"a": {"300 K": 86, "600 K": 21, "900 K": 5}, "b": {"300 K": 121, "600 K": 63, "900 K": 55}, "c": {"300 K": -218, "600 K": -151, "900 K": -122}}, "undoped_conductivity_over_relaxation_time_1e18_per_ohm_m_s": {"300 K": 0.0057, "600 K": 0.23, "900 K": 0.98}, "undoped_conductivity_over_relaxation_time_by_axis_1e18_per_ohm_m_s": {"a": {"300 K": 0.007, "600 K": 0.28, "900 K": 1.2}, "b": {"300 K": 0.0059, "600 K": 0.23, "900 K": 1.0}, "c": {"300 K": 0.0043, "600 K": 0.16, "900 K": 0.66}}, "undoped_carriers_of_each_sign_per_cm3": {"300 K": 3.9e+16, "600 K": 1.6e+18, "900 K": 7.5e+18}, "fermi_level_below_the_valence_band_top_eV": {"300 K": [-0.04, 0.03, 0.19, null], "600 K": [-0.11, -0.02, 0.17, null], "900 K": [-0.11, -0.06, 0.15, null]}, "conductivity_mass_in_electron_masses": {"300 K": [0.36, 0.37, 0.41, null], "600 K": [0.38, 0.39, 0.42, null], "900 K": [0.41, 0.41, 0.44, null]}, "seebeck_mass_in_electron_masses": {"300 K": [0.38, 0.38, 0.41, null], "600 K": [0.39, 0.39, 0.41, null], "900 K": [0.4, 0.41, 0.42, null]}, "highest_power_factor_over_relaxation_time_1e10_W_per_m_K2_s": {"300 K": 2.7, "600 K": 7.6, "900 K": 13}, "doping_at_that_power_factor_per_cm3": {"300 K": 2e+19, "600 K": 6e+19, "900 K": 1e+20}, "seebeck_coefficient_at_that_power_factor_microvolt_per_K": {"300 K": 130, "600 K": 132, "900 K": 127}, "gap_of_these_bands_eV": 0.27}, "structure": {"cell": {"a": 7.098, "b": 7.181, "c": 7.883}, "sites": [["Ag", "4i", 0, 0, 0.3111], ["Sr", "2b", 0.5, 0, 0], ["Ge", "2d", 0, 0.5, 0], ["Se", "8k", 0.1927, 0.3061, 0.1685]], "relaxed_in": "r²SCAN+rVV10", "starting_structure": "a calculated one, made by putting other elements into a structure from the Materials Project or the Crystallography Open Database and relaxing it with the learned potential PET-OMat"}, "ground_state": {"method": "r²SCAN+rVV10", "program": "dft", "energy_above_hull_meV_per_atom": 0, "magnetic_order": "none"}, "notes_on_the_results": {"notes": ["The undoped crystal's own electrons and holes change the coefficient by 10 μV/K or more up to 10¹⁹ per cm³ at 600 K and up to 10¹⁹ at 900 K, and the second set's often at heavier doping and lower temperature too. Those values hang on the gap, and on giving electrons and holes the same relaxation time. r²SCAN usually makes a gap too narrow. HSE06 gives these bands a gap of 0.73 eV.", "The bands have a gap of 0.27 eV, against a gap of 0.27 eV without spin–orbit coupling.", "Within 0.3 eV of their top, the valence bands have maxima at the zone-boundary point k = (0, 0, 1) (one valley). Here k is in the reciprocal axes of the conventional cell. Valleys with a barrier of under 15 meV between them count as one.", "The undoped values hang on the gap, and the coefficient above all on the assumption that electrons and holes have the same relaxation time. At 600 and 900 K the two sets disagree even in its sign, so the bands alone don't settle it. At 300 K they hold only for a perfect crystal, since a real one's defects can outnumber so few carriers.", "A null Seebeck coefficient at one doping is where the Fermi level would lie over 0.5 eV beyond the gap, which wasn't calculated."]}, "run_times": {"this_property": ["r²SCAN single point, 2 runs (8 atoms): 7 s (4×4×4 k-mesh) and 15 s (192 k-points) on 4 vCPUs (AMD EPYC).", "r²SCAN single point with band energies, 2 runs (8 atoms, 108 k-points): 13 s (bands at 4 k-points) and 31 s (bands at 102 k-points) on 4 vCPUs (AMD EPYC).", "r²SCAN+SOC single point with band energies, 4 runs (8 atoms, 108 k-points): from 16 s (bands at 25 k-points) to 28 s (bands at 50 k-points) on 16 vCPUs (AMD EPYC), summing to 88 s.", "BoltzTraP2, band interpolation and Boltzmann transport (8 atoms, 6 bands, 160 irreducible k-points): 7 s on 4 vCPUs (AMD EPYC).", "BoltzTraP2, band interpolation and search for valleys (8 atoms, 6 bands, 160 irreducible k-points): 6 s on 4 vCPUs (AMD EPYC).", "Together these used 29 vCPU-minutes."]}}